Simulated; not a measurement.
{"formula": "MgZrNiCu", "space_group": "F-43m", "property": "Bader charges", "method": {"name": "r²SCAN, with Bader's analysis of the density", "program": "our DFT code", "known_error": "In our tests on over 100 crystals, our DFT code's and VASP's mean charges of an element differed by 0.01 e in the median, and by about 0.3 e at most, in perchlorates, where our DFT code's match a calculation with all the electrons."}, "notes": ["A Bader charge is not an oxidation state: in a salt it's usually smaller, and in an alloy it also counts how the atoms share the space.", "Our own script averages the atoms' charges, and gives any maximum of the density on a bond between two like atoms of a non-metal or metalloid to those atoms.", "Electrons between the atoms, as in an electride, count as an atom's unless the density has a maximum there."], "structure": {"cell": {"a": 6.281}, "sites": [["Mg", "4a", 0, 0, 0], ["Zr", "4b", 0.5, 0.5, 0.5], ["Ni", "4c", 0.25, 0.25, 0.25], ["Cu", "4d", 0.75, 0.75, 0.75]], "relaxed_in": "r²SCAN", "starting_structure": "a calculated one from the Alexandria database"}, "values": {"mean_charges_e": {"Mg": 1.56, "Zr": 1.39, "Ni": -1.6, "Cu": -1.35}, "mean_basin_volumes_Å3": {"Mg": 5.5, "Zr": 14.9, "Ni": 21.3, "Cu": 20.2}}, "ground_state": {"method": "r²SCAN", "program": "our DFT code", "energy_above_hull_meV_per_atom": 59, "magnetic_order": "none"}, "run_times": {"this_property": ["Our DFT code, r²SCAN single point with Bader charges (4 atoms, 15×15×15 k-mesh): 15 s on 4 vCPUs (AMD EPYC)."]}}